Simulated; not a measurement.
{"title": "On ScF₃(100) at its fivefold site, SiCl(CH₃)₃ hands one Cl to one Sc atom, and leaves with one of the surface's halogen atoms", "sort": "barrier of a ligand exchange", "process": "A model of a step in thermal atomic layer etching. Materials and reagents are varied systematically, so this pair needn't be a known or workable etch.", "equation": "F* + SiCl(CH₃)₃ → Cl* + SiF(CH₃)₃", "notation": "A star marks what is bound to the surface. Each gas is the one written molecule, though some would condense or form dimers, as those of Al and Ga do strongly.", "surface": "ScF₃(100) at its fivefold site. The reacting atom is one of the top Sc atoms, chosen for its low coordination. It starts with 5 F as neighbours, of which no F is terminal. Only paths that hand the ligand to that atom were searched.", "series": [{"series": "On fluorides and fluorinated surfaces, SiCl(CH₃)₃ hands one Cl to a metal atom, and leaves with one of the surface's halogen atoms", "what_changes": "the surface", "here": "ScF₃(100) at its fivefold site"}, {"series": "On ScF₃(100) at its fivefold site, a reagent hands one Cl to one Sc atom, and leaves with one of the surface's halogen atoms", "what_changes": "the reagent", "here": "SiCl(CH₃)₃"}, {"series": "On ScF₃(100) at its fivefold site, a compound of Si hands one Cl to one Sc atom, and leaves with one of the surface's halogen atoms", "what_changes": "the ligands that stay", "here": "SiCl(CH₃)₃"}, {"series": "On ScF₃(100) at its fivefold site, Si(CH₃)₃L hands one L to one Sc atom, and leaves with one of the surface's halogen atoms", "what_changes": "the ligand L", "here": "Cl"}], "method": {"slab": "The slab was cut from the crystal, at r²SCAN+rVV10's lattice, as a stoichiometric and nonpolar one whose ending the learned potential PET-MAD chose. Both its sides were relaxed in r²SCAN+rVV10 before its lowest atoms were held. For this record DFT relaxed all but the 35 held atoms of the slab's 120 (Sc₃₀F₉₀), in a periodic cell of 12.72 by 12.72 Å at 90° (1.62 nm²) that is 30 Å high.", "dft": "Plane-wave PAW DFT, with a cutoff of 570 eV (around which the plane waves fade out), the Γ point alone, Gaussian smearing of 0.02 eV and a dipole correction. Each gas is one molecule in a box, at the same cutoff. Structures were converged on r²SCAN+rVV10's own forces, to 0.03 eV/Å unless a doubt says otherwise, by our optimiser, in which a learned potential only chooses the next point. Each energy is then a single point with a search for lower electronic states, magnetic ones included. The values in HSE06-D3(BJ), rev-vdW-DF2, RPBE and ωB97M-V are such single points on r²SCAN+rVV10's structures, and not those methods' own minima or saddles. RPBE has no dispersion term, so can put a state that dispersion binds, as it does a large adsorbed molecule, far too high.", "search": "Paths were searched with the potential PET-MAD (PET-MAD-S 1.6, learned from r²SCAN without spin), with D3(BJ) added. From 16 choices of reacting atoms it relaxed 206 poses with the bonds half made, tried to climb from 44 of them to saddles, and drove the bonds from 20 other starts, and found 56 paths, repeats included. The choices were of these sorts: Si goes to a bridging F of the same Sc atom; Si goes to a terminal F that isn't bonded to that Sc atom. 3 of the lowest paths were then tried in DFT. The record gives one that runs downhill from the gas if there is one, and otherwise the lowest, preferring those without side reactions. Each saddle has a negative curvature in DFT, and was followed down on both sides. A lower path, or another reaction altogether, may exist. Any barrier between the gas and the path's start wasn't searched for in DFT. Where a path's products lie above its saddle, it was ranked mostly by their energy in the potential. The potential also searched for deeper bound states, from about 30 starts in which the ligand had already passed.", "zero_point_terms": "They are harmonic, from the vibrations of 13 atoms at and around the reacting bonds, with all the others held. None is given for a value whose free molecule isn't wholly among those atoms.", "warnings": "The optimiser's points go through the program's interface for dynamics, which can warn of a trajectory's energy whenever the search jumps to an unrelated structure. A real change of electronic state at a given structure shows against its single point, and is then listed as a doubt."}, "known_errors": ["This sort missed our check against the temperatures at which chlorosilanes begin to exchange Cl for F on fluoride powders, which tests only an order. Over 14 cases, the path's highest point over the free reagent in r²SCAN+rVV10 put 16 of 22 like pairs (73%) in the measured order, where the mark was 75% and chance gives 50%. No other reagent or sort of surface was tested. Si(CH₃)₄, which doesn't react, lay above SiCl₄ on 5 of the 5 fluorides that have both values, where the mark was 5 of 6. No single step's measured barrier was found.", "A search with twice the effort and another seed led DFT to a highest saddle or a product over 0.1 eV lower in 8 of 28 repeated cases (by up to 1.19 eV), and to another sort of outcome in 3. On bare oxides alone, it found a lower one in 4 of 7. A finer k-mesh changed 14 cases' energies by 0.003 eV on average (0.4% of their mean size), and by at most 0.01.", "Molecules and crystals passed our check of the changes between like cases, against measured or tabulated enthalpies, which include the vibrations that these energies lack. r²SCAN+rVV10's mean errors, with their shares of the enthalpies' mean size, were 0.17 eV (5%) for 19 sublimations of halides, 0.10 eV (9%) for 13 gaseous dimers and adducts, 0.31 eV (33%) for 9 gas reactions that each exchange two to four F for Cl (half of it from InF₃ alone) and 0.33 eV (35%) for 4 reactions that form gaseous acetylacetonates. In the first two groups its values mostly lie above the enthalpies. On r²SCAN+rVV10's structures the four shares were 4, 8, 50 and 52% in HSE06-D3(BJ); 11, 10, 39 and 46% in rev-vdW-DF2; 43, 42, 41 and 53% in RPBE; 4, 5, 35 and 24% in ωB97M-V.", "Energies are electronic ones, extrapolated to no smearing, with no zero-point, thermal or entropy terms and no spin–orbit coupling. They hold for this slab and coverage, and the slab's size wasn't varied for this case."], "reacting_bonds": {"site_and_mechanism": "Si goes to a terminal F that isn't bonded to that Sc atom", "bonds_to_form": ["Cl122–Sc23", "Si121–F112"], "bonds_to_break": ["Si121–Cl122"]}, "outcome": "One saddle was found on the path. This path's largest rise is from the path's end to the products apart. Off this path, a larger rise is the leaving molecule's desorption (with any later settling of the surface), after the exchange, from the most strongly bound state that a separate search found.", "values": [{"quantity": "barrier", "definition": "The energy of the saddle less that of the adsorbed complex. The path itself starts 0.03 eV above the latter, and no barrier between those two was calculated.", "eV": {"r²SCAN+rVV10": 0.71, "HSE06-D3(BJ)": 0.81, "rev-vdW-DF2": 0.81, "RPBE": 1.24, "ωB97M-V": 0.65}, "agreement": "The slab's 4 methods with dispersion span 0.16 eV, or 23% of r²SCAN+rVV10's value.", "zero_point_term_to_add_eV": {"r²SCAN+rVV10": -0.01}}, {"quantity": "saddle's energy from the gas", "definition": "The energy of the saddle less that of the reactants apart. It's negative where the saddle lies below the gas's level.", "eV": {"r²SCAN+rVV10": -0.38, "HSE06-D3(BJ)": -0.27, "rev-vdW-DF2": -0.08, "RPBE": 1.22, "ωB97M-V": -0.43}, "agreement": "The slab's 4 methods with dispersion agree on the sign, and span 0.35 eV, or 92% of r²SCAN+rVV10's value. RPBE, without dispersion, has the opposite sign to r²SCAN+rVV10."}, {"quantity": "reverse barrier", "definition": "The energy of the saddle less that of the path's end.", "eV": {"r²SCAN+rVV10": 0.86, "HSE06-D3(BJ)": 0.92, "rev-vdW-DF2": 0.85, "RPBE": 1.2, "ωB97M-V": 0.81}, "agreement": "The slab's 4 methods with dispersion span 0.11 eV, or 13% of r²SCAN+rVV10's value.", "zero_point_term_to_add_eV": {"r²SCAN+rVV10": -0.02}}, {"quantity": "largest rise", "definition": "Each method's own largest rise from one state to a later one, between the reactants and the products, among the path's states that it calculated. In r²SCAN+rVV10 it's from the path's end to the products apart.", "eV": {"r²SCAN+rVV10": 0.88, "HSE06-D3(BJ)": 0.93, "rev-vdW-DF2": 0.81, "RPBE": 1.24, "ωB97M-V": 0.85}, "agreement": "The slab's 4 methods with dispersion span 0.12 eV, or 14% of r²SCAN+rVV10's value."}, {"quantity": "adsorption energy", "definition": "The energy of the adsorbed complex less that of the reactants apart. It's negative where the gas binds, before it reacts. Only places near the reacting sites were searched.", "eV": {"r²SCAN+rVV10": -1.09, "HSE06-D3(BJ)": -1.07, "rev-vdW-DF2": -0.89, "RPBE": -0.03, "ωB97M-V": -1.09}, "agreement": "The slab's 4 methods with dispersion agree on the sign, and span 0.20 eV, or 18% of r²SCAN+rVV10's value."}, {"quantity": "reaction energy", "definition": "The energy of the products apart less that of the reactants apart. It's negative where the step releases energy. The surface after was relaxed from this path's end, and may not be in its lowest form.", "eV": {"r²SCAN+rVV10": -0.35, "HSE06-D3(BJ)": -0.26, "rev-vdW-DF2": -0.23, "RPBE": -0.02, "ωB97M-V": -0.39}, "agreement": "The slab's 4 methods with dispersion agree on the sign, and span 0.16 eV, or 46% of r²SCAN+rVV10's value."}, {"quantity": "reaction energy before anything leaves", "definition": "The energy of the path's end less that of the reactants apart.", "eV": {"r²SCAN+rVV10": -1.24, "HSE06-D3(BJ)": -1.19, "rev-vdW-DF2": -0.94, "RPBE": 0.02, "ωB97M-V": -1.25}, "agreement": "The slab's 4 methods with dispersion agree on the sign, and span 0.31 eV, or 25% of r²SCAN+rVV10's value."}, {"quantity": "desorption energy of what leaves", "definition": "The energy of the products apart less that of the path's end. It includes the surface's relaxation afterwards, and no barrier to it was searched for.", "eV": {"r²SCAN+rVV10": 0.88, "HSE06-D3(BJ)": 0.93, "rev-vdW-DF2": 0.71, "RPBE": -0.04, "ωB97M-V": 0.85}, "agreement": "The slab's 4 methods with dispersion agree on the sign, and span 0.22 eV, or 25% of r²SCAN+rVV10's value. RPBE, without dispersion, has the opposite sign to r²SCAN+rVV10."}, {"quantity": "energy of the deepest bound state that a separate search found", "definition": "From the reactants apart. The potential proposed it, and DFT relaxed it. The way into it wasn't calculated. In it the exchange is done, and the molecule that is to leave is still adsorbed. It has the bonds Sc21–F112 2.10, Sc23–Cl122 2.68, Sc24–Cl122 2.53, F112–Si121 1.69, Si121–C123 1.84, Si121–C127 1.84 and Si121–C131 1.85 Å.", "eV": {"r²SCAN+rVV10": -1.71, "HSE06-D3(BJ)": -1.66, "rev-vdW-DF2": -1.44, "RPBE": -0.62, "ωB97M-V": -1.79}, "agreement": "The slab's 4 methods with dispersion agree on the sign, and span 0.35 eV, or 20% of r²SCAN+rVV10's value. RPBE, without dispersion, has the same sign as r²SCAN+rVV10."}, {"quantity": "rise from that state", "definition": "The energy of the leaving gas and the surface after the step, less that state's. It is the leaving molecule's desorption (with any later settling of the surface), after the exchange, from the most strongly bound state that a separate search found. It matters only if the molecule reaches that state. The other values count from the path's own states.", "eV": {"r²SCAN+rVV10": 1.36, "HSE06-D3(BJ)": 1.4, "rev-vdW-DF2": 1.22, "RPBE": 0.6, "ωB97M-V": 1.4}, "agreement": "The slab's 4 methods with dispersion span 0.18 eV, or 13% of r²SCAN+rVV10's value."}], "notes": ["No rate is given, since the barrier or the vibrations that were calculated don't support one."], "states": {"about": "All of these are r²SCAN+rVV10's, unless a key names another method. An atom's number is its place in the cell, and a bonded neighbour is any atom within about 1.3 times the sum of the covalent radii, which at a saddle can be a mere contact. Energies count from the surface before the step, with any arriving gas far away. An imaginary wavenumber is from DFT's curvature along a direction that the optimiser's model gave, so its size is a lower limit. A slab's gap and edges are those of the whole thin slab at its k-points, surface states and underside included, so they aren't the material's own. Where a molecule has no bound empty level, its LUMO is a state of its box. The dipole is the whole cell's, and is positive where its positive end is on top.", "in_order": [{"state": "the surface before the step", "is": "a minimum", "bonded_neighbours_Å": {"Sc23": "F70 1.92, F97 1.98, F98 1.99, F99 1.99, F92 1.99", "F112": "Sc24 1.83"}, "bader_charges_e": {"Sc23": 2.27, "F112": -0.69}, "gap_eV": {"r²SCAN+rVV10": 5.96, "HSE06-D3(BJ)": 7.66}, "band_edges_from_the_vacuum_eV": {"r²SCAN+rVV10": {"highest_filled": -10.08, "lowest_empty": -4.12}, "HSE06-D3(BJ)": {"highest_filled": -11.18, "lowest_empty": -3.52}}, "dipole_e_Å": 0.01}, {"state": "the arriving gas", "is": "a molecule of SiC₃H₉Cl", "lengths_Å": {"Si121–Cl122": 2.08}, "bonded_neighbours_Å": {"Si121": "C127 1.86, C123 1.86, C131 1.86, Cl122 2.08", "Cl122": "Si121 2.08"}, "bader_charges_e": {"Si121": 2.96, "Cl122": -0.81}, "homo_lumo_gap_eV": {"r²SCAN+rVV10": 7.08, "HSE06-D3(BJ)": 7.34}}, {"state": "the adsorbed complex", "is": "a minimum off the path, the lowest that was found with the gas whole, which may lie at another site", "energy_eV": -1.09, "lengths_Å": {"Si121–Cl122": 2.16, "Cl122–Sc23": 2.63, "H124–Sc26": 3.14}, "bonded_neighbours_Å": {"Sc23": "F70 1.97, F97 2.00, F99 2.01, F92 2.01, F98 2.02, Cl122 2.63", "Sc26": "F113 1.84, F98 2.06, F105 2.07, F104 2.07, F103 2.07, F79 2.12", "Si121": "C123 1.85, C131 1.85, C127 1.85, Cl122 2.16", "Cl122": "Si121 2.16, Sc23 2.63", "H124": "C123 1.09"}, "bader_charges_e": {"Sc23": 2.26, "Sc26": 2.26, "Si121": 2.93, "Cl122": -0.76, "H124": 0.02, "sum over the atoms from the gas": 0.1}, "gap_eV": {"r²SCAN+rVV10": 4.66, "HSE06-D3(BJ)": 5.91}, "dipole_e_Å": 0.76}, {"state": "the path's start", "is": "a minimum", "energy_eV": -1.05, "lengths_Å": {"Cl122–Sc23": 2.63, "Si121–F112": 3.53, "Si121–Cl122": 2.16}}, {"state": "the saddle", "is": "a saddle", "energy_eV": -0.38, "lengths_Å": {"Cl122–Sc23": 2.51, "Si121–F112": 2.03, "Si121–Cl122": 2.49}, "angles_deg": {"Si121–Cl122–Sc23": 99, "Cl122–Si121–F112": 139}, "imaginary_wavenumber_per_cm": 140, "bonded_neighbours_Å": {"Sc23": "F97 2.00, F98 2.01, F70 2.02, F92 2.02, F99 2.08, Cl122 2.51", "F112": "Sc24 1.99, Si121 2.03", "Si121": "C131 1.86, C127 1.87, C123 1.87, F112 2.03, Cl122 2.49", "Cl122": "Si121 2.49, Sc23 2.51"}, "bader_charges_e": {"Sc23": 2.25, "F112": -0.8, "Si121": 2.89, "Cl122": -0.7}, "gap_eV": {"r²SCAN+rVV10": 3.99, "HSE06-D3(BJ)": 5.23}, "dipole_e_Å": 0.51}, {"state": "the path's end", "is": "a minimum", "energy_eV": -1.24, "lengths_Å": {"Cl122–Sc23": 2.36, "Si121–F112": 1.69, "Si121–Cl122": 4.18}, "bonded_neighbours_Å": {"Sc23": "F98 2.03, F97 2.03, F92 2.03, F70 2.07, F99 2.11, Cl122 2.36", "F112": "Si121 1.69, Sc24 2.12", "Si121": "F112 1.69, C123 1.84, C131 1.84, C127 1.86", "Cl122": "Sc23 2.36"}, "bader_charges_e": {"Sc23": 2.23, "F112": -0.87, "Si121": 3.03, "Cl122": -0.7}, "gap_eV": {"r²SCAN+rVV10": 3.89, "HSE06-D3(BJ)": 5.14}, "dipole_e_Å": 0.83}, {"state": "the surface after the step", "is": "a minimum", "lengths_Å": {"Cl122–Sc23": 2.66}, "bonded_neighbours_Å": {"Sc23": "F70 1.98, F98 2.00, F92 2.00, F97 2.05, F99 2.08, Cl122 2.66", "Cl122": "Sc24 2.51, Sc23 2.66"}, "bader_charges_e": {"Sc23": 2.26, "Cl122": -0.7}, "gap_eV": {"r²SCAN+rVV10": 4.98, "HSE06-D3(BJ)": 6.32}, "band_edges_from_the_vacuum_eV": {"r²SCAN+rVV10": {"highest_filled": -8.9, "lowest_empty": -3.92}, "HSE06-D3(BJ)": {"highest_filled": -9.6, "lowest_empty": -3.29}}, "dipole_e_Å": 0.19, "other_bonds_since_the_reactants": "Sc24–Cl122 formed"}, {"state": "the leaving gas", "is": "a molecule of SiC₃H₉F", "lengths_Å": {"Si121–F112": 1.61}, "bonded_neighbours_Å": {"F112": "Si121 1.61", "Si121": "F112 1.61, C131 1.86, C123 1.86, C127 1.86"}, "bader_charges_e": {"F112": -0.88, "Si121": 3.06}, "homo_lumo_gap_eV": {"r²SCAN+rVV10": 7.31, "HSE06-D3(BJ)": 7.63}}]}, "structures": {"about": "Positions in Å of the reacting groups and the atoms that hold them, with the vacuum along +z. The minima and saddles are r²SCAN+rVV10's. The slab is periodic in its plane, so two bonded atoms may be printed a cell apart.", "the path's start": "Sc23 8.92 1.29 16.00; Sc24 7.63 -2.56 16.34; F70 8.80 1.22 14.03; F92 10.81 0.60 15.97; F97 9.55 3.19 15.93; F98 7.02 1.87 16.17; F99 8.30 -0.61 16.30; F112 7.48 -2.72 18.18; Si121 8.67 0.16 19.82; Cl122 9.27 1.81 18.56; C123 6.87 -0.05 19.46; H124 6.69 -0.23 18.40; H125 6.48 -0.91 20.01; H126 6.31 0.84 19.75; C127 9.82 -1.21 19.39; H128 9.81 -1.42 18.32; H129 10.84 -0.94 19.67; H130 9.53 -2.13 19.90; C131 8.97 0.82 21.53; H132 10.03 1.08 21.67; H133 8.37 1.70 21.73; H134 8.71 0.05 22.27", "the saddle": "Sc23 8.91 1.29 16.08; Sc24 7.62 -2.59 16.28; F70 8.85 1.27 14.07; F92 10.80 0.58 15.99; F97 9.54 3.18 16.00; F98 6.98 1.86 16.07; F99 8.26 -0.68 16.09; F112 7.62 -2.52 18.26; Si121 8.20 -0.81 19.18; Cl122 8.99 1.48 18.59; C123 6.51 -0.20 18.65; H124 6.41 -0.05 17.58; H125 5.79 -0.96 18.97; H126 6.29 0.74 19.14; C127 9.91 -1.37 18.68; H128 10.12 -1.29 17.62; H129 10.65 -0.76 19.20; H130 10.02 -2.41 18.98; C131 8.10 -1.00 21.02; H132 9.07 -1.12 21.49; H133 7.59 -0.15 21.47; H134 7.50 -1.89 21.25", "the path's end": "Sc23 8.91 1.24 16.11; Sc24 7.62 -2.54 16.14; F70 8.86 1.40 14.04; F92 10.84 0.64 15.87; F97 9.53 3.17 16.25; F98 6.99 1.91 16.06; F99 8.21 -0.72 15.75; F112 8.06 -2.63 18.21; Si121 8.96 -3.32 19.46; Cl122 8.89 0.72 18.41; C123 8.91 -2.08 20.81; H124 9.38 -1.15 20.50; H125 7.88 -1.86 21.09; H126 9.42 -2.46 21.69; C127 10.67 -3.58 18.75; H128 11.02 -2.68 18.24; H129 11.38 -3.77 19.56; H130 10.66 -4.49 18.14; C131 8.12 -4.93 19.78; H132 8.26 -5.63 18.95; H133 8.54 -5.40 20.66; H134 7.05 -4.79 19.96", "the deeper bound state": "Sc21 11.45 -3.91 15.95; Sc23 8.83 1.07 15.91; Sc24 7.71 -2.39 16.06; F70 8.92 1.56 14.00; F92 10.75 0.52 16.01; F97 9.48 2.98 16.34; F98 6.99 1.81 16.14; F99 8.21 -0.71 15.05; F112 11.64 -4.08 18.03; Si121 11.44 -4.26 19.69; Cl122 8.30 -0.70 17.85; C123 12.21 -2.73 20.37; H124 11.79 -1.83 19.92; H125 12.06 -2.67 21.45; H126 13.28 -2.73 20.18; C127 12.32 -5.83 20.09; H128 11.83 -6.67 19.61; H129 13.36 -5.77 19.76; H130 12.32 -6.00 21.17; C131 9.60 -4.35 19.86; H132 9.22 -5.19 19.28; H133 9.31 -4.51 20.90; H134 9.12 -3.43 19.52"}, "run_times": ["search for a molecule's low forms with the learned potential OrbMol-v2, 2 runs (14 atoms): 22 to 32 s each on 8 vCPUs (AMD EPYC).", "search for the step's paths with the learned potential PET-MAD and D3(BJ) (134 atoms): 4,552 s on 16 vCPUs (AMD EPYC).", "r²SCAN+rVV10 relaxation, with the learned potential PET-MAD choosing the steps, 13 runs (120 to 134 atoms): 58 to 286 s each on 16 vCPUs (AMD EPYC, AMD EPYC 9755, Intel Xeon, Intel Xeon 6975P-C).", "r²SCAN+rVV10 single point, with a search for lower electronic states, 16 runs (120 to 134 atoms): 87 to 275 s each on 16 vCPUs (AMD EPYC, AMD EPYC 9755, Intel Xeon, Intel Xeon 6975P-C).", "r²SCAN+rVV10 relaxation of a molecule in the DFT code, with the learned potential PET-MAD choosing the steps, 3 runs (14 atoms): 24 to 39 s each on 8 vCPUs (AMD EPYC, AMD EPYC 9755, Intel Xeon).", "r²SCAN+rVV10 single point of a molecule in the DFT code, with a search for lower electronic states, 5 runs (14 atoms): 28 to 63 s each on 8 vCPUs (AMD EPYC, AMD EPYC 9755, Intel Xeon).", "r²SCAN+rVV10 search for saddles and their ends in the DFT code, with the learned potential PET-MAD choosing the steps (134 atoms): 4,111 s on 16 vCPUs (Intel Xeon Platinum 8259CL).", "rev-vdW-DF2 single point of a molecule in the DFT code, with a search for lower electronic states, 4 runs (14 atoms): 30 to 47 s each on 8 vCPUs (AMD EPYC, AMD EPYC 9755, Intel Xeon).", "RPBE single point of a molecule in the DFT code, with a search for lower electronic states, 4 runs (14 atoms): 9 to 30 s each on 8 vCPUs (AMD EPYC, AMD EPYC 9755).", "HSE06-D3(BJ) single point of a molecule in the DFT code, with a search for lower electronic states, 4 runs (14 atoms): 38 to 60 s each on 8 vCPUs (AMD EPYC, AMD EPYC 9755).", "ωB97M-V single point of a molecule in the DFT code, with a search for lower electronic states, 2 runs (14 atoms): 158 to 178 s each on 8 vCPUs (AMD EPYC, AMD EPYC 9755).", "rev-vdW-DF2 single point, with a search for lower electronic states, 4 runs (120 to 134 atoms): 55 to 143 s each on 16 vCPUs (AMD EPYC, Intel Xeon 6975P-C).", "RPBE single point, with a search for lower electronic states, 4 runs (120 to 134 atoms): 38 to 126 s each on 16 vCPUs (AMD EPYC, Intel Xeon).", "HSE06-D3(BJ) single point, with a search for lower electronic states (120 atoms): 1,115 s on 16 vCPUs (Intel Xeon).", "ωB97M-V single point, with a search for lower electronic states (120 atoms): 3,091 s on 16 vCPUs (Intel Xeon).", "rev-vdW-DF2 single points on 4 structures in the DFT code, with a search for lower electronic states (134 atoms): 502 s on 16 vCPUs (AMD EPYC 9755).", "RPBE single points on 4 structures in the DFT code, with a search for lower electronic states (134 atoms): 171 s on 16 vCPUs (AMD EPYC).", "HSE06-D3(BJ) single points on 4 structures in the DFT code, with a search for lower electronic states (134 atoms): 90 s on one H100.", "ωB97M-V single points on 4 structures in the DFT code, with a search for lower electronic states (134 atoms): 231 s on one H100.", "r²SCAN+rVV10 force constants by finite differences in the DFT code, 5 runs (120 to 134 atoms): 833 to 1,952 s each on 16 vCPUs (AMD EPYC, Intel Xeon 6975P-C).", "r²SCAN+rVV10 force constants by finite differences in the DFT code, 2 runs (14 atoms): 211 to 293 s each on 8 vCPUs (AMD EPYC, AMD EPYC 9755).", "search for bound states with the learned potential PET-MAD and D3(BJ) (134 atoms): 412 s on 16 vCPUs (AMD EPYC).", "HSE06-D3(BJ) single point, with a search for lower electronic states, 2 runs (120 to 134 atoms): 22 to 24 s each on one H100.", "ωB97M-V single point, with a search for lower electronic states (134 atoms): 57 s on one H100.", "ωB97M-V single point, with a search for lower electronic states, 2 runs (120 atoms): 54 to 58 s each on one H200.", "search for low forms with the learned potential PET-MAD and D3(BJ) (120 atoms): 970 s on 16 vCPUs (AMD EPYC).", "HSE06-D3(BJ) single point, with a search for lower electronic states (120 atoms): 16 s on one H200.", "r²SCAN+rVV10 relaxation of a molecule in the DFT code, with the learned potential OrbMol-v2 choosing the steps, 2 runs (14 atoms): 19 to 33 s each on 16 vCPUs (AMD EPYC).", "a run of the DFT code that needed more memory, 2 runs (14 atoms): 55 to 87 s each on 8 vCPUs (AMD EPYC).", "ωB97M-V single point of a molecule in the DFT code, with a search for lower electronic states, 2 runs (14 atoms): 18 to 19 s each on one H200."]}